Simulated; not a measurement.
{"material": "amorphous SiO₂/largely crystalline HfO₂ with an oxide layer of La, at 3.6×10¹⁴ cations/cm²", "family": "thinner and thicker dipole layers between amorphous silica and largely crystalline hafnia", "design": {"dopant": "La", "codopant": null, "share": 50, "cations": 4}, "added_cations_1e14_per_cm2": {"La": 3.63}, "method": "Learned potentials made this structure. NEP89 quenched the two films, and PET-MAD relaxed them, and then, with every mass set to 25 u, melted the middle of the stack at 5000 K, held it at 3200 K for 4.5 ps, cooled it to 1400 K in 9 ps and then to 100 K, and relaxed it. r²SCAN at 500 eV (PAW, Γ point, dipole correction) then relaxed it for up to 12 steps, towards 0.12 eV/Å. Atoms tagged 0 stayed where the potentials put them, and those tagged 2 moved as one body. The undoped stacks' and crystalline oxides' values were calculated beforehand in the DFT code, with the same PAW files. A threshold shift is the vacuum step of a blank, which is the same stack with a layer of HfO₂, less this stack's. The blank's layer has as many cations as this one. What HSE06 adds to the blank is taken from a blank with eight. No cell was tested for whether bonds still join the silica to the hafnia.", "check_against_measurements": "At this dose the method failed its check. With La, Al and Y, mean shifts from the blank were 0.165 V off, where predicting no shift gives 0.166, though the three came out in the measured order. From the stack with no layer, which wasn't the check's zero, they were 0.05 V off. The measured values were interpolated or scaled from other doses, and the other elements and quantities are unchecked at this one. Measured with La alone, in other stacks: −55 mV for each 10¹⁴/cm² (Suarez-Segovia et al., IEEE Electron Device Letters), and −0.35 V from a cap of unknown dose (Sato et al., VLSI Symposium 2008).", "limits": "There is no silicon channel, gate metal or fixed charge, and the layer was put at the interface by hand. The potentials have no explicit long-range electrostatics. PET-MAD's energies favour large dipoles more than r²SCAN's do, so it probably exaggerates differences between layers. The slab's free faces can set its gap. The melt's height is fixed by an assumed volume for each oxide, which the added thickness mostly repeats.", "note": "This is one small glass. Its step scatters from glass to glass by 0.6 to 1.2 V, depending on the layer, so only the mean of many is a prediction. A state's shares are as the DFT code divides it among the atoms, and another division would give other shares.", "zero_of_the_shifts": "The blank only adds HfO₂ to HfO₂, which should shift nothing, yet its vacuum step lies 0.21 ± 0.05 V from that of the stack with no layer, for an unknown cause. So the zero of these shifts is unsure by about that much, and those from the blank were mostly more negative than the measured ones.", "threshold_shift_of_all_cells_V": {"mean": -0.358, "standard_error": 0.069, "cells": 128, "mean_from_the_stack_with_no_layer": -0.145}, "r2SCAN": {"vacuum_step_hafnia_less_silica_eV": -2.083, "slab_gap_eV": 3.957, "highest_filled_state_shares": {"Si": 0.04, "O": 0.92, "Hf": 0.0, "La": 0.04}, "lowest_empty_state_shares": {"Si": 0.0, "O": 0.4, "Hf": 0.6, "La": 0.0}, "threshold_shift_V": 0.538, "largest_force_left_eV_per_angstrom": 0.071, "dopants": {"La": {"effective_coordination_number": 4.97, "oxygen_bond_angstrom": 2.406, "share_of_its_oxygens_on_Si": 0.53, "share_of_its_oxygens_on_Hf": 0.63}}, "Si_O_Si_bridges": 40, "oxygens_on_one_Si": 16, "O_O_bonds": 0}, "structure_from_the_learned_potentials": {"cell_angstrom": [10.5, 10.5, 28.0], "elements": "Si O Si Si Si O O O O Si O O Si O O O O O Si O O Si O O Si Si O Si O Si O O O O Si O O Si O Si O O O Si Si O Si Si Si O Si O O O Si O O O O O O O O Si O O O O O Si O O O Hf Hf Hf Hf Hf Hf O Hf O Hf O O O O O Hf Hf O O O O Hf O O O Hf O O O O O Hf O O O O Hf Hf Hf Hf O O O O O O O O Hf O Hf O O O Hf O O O O Hf O O O O Hf O Hf O O Hf O O La La La O La O O O O", "tags": "1111011000111011111000110010011000100100011110010011110001100100001101111212212111112121222112222111121212112122121122111121122111221122222212221111111111", "positions_angstrom": [[8.706, 8.597, 12.161], [7.972, 10.088, 11.857], [5.634, 5.965, 11.448], [2.205, 7.075, 9.482], [8.864, 7.868, 6.348], [2.717, 4.158, 11.748], [2.607, 7.913, 10.83], [5.533, 2.681, 6.685], [7.373, 4.471, 6.045], [2.384, 2.802, 8.901], [3.91, 8.947, 15.597], [9.15, 4.092, 10.284], [3.667, 4.483, 12.99], [10.433, 10.126, 8.576], [6.068, 0.969, 10.362], [8.596, 0.978, 9.793], [8.968, 7.888, 10.697], [3.437, 1.775, 9.684], [7.938, 7.699, 9.425], [9.747, 3.645, 5.397], [7.304, 3.575, 8.49], [9.928, 2.061, 5.777], [6.941, 5.375, 12.096], [4.071, 8.626, 12.915], [4.35, 5.27, 8.805], [6.373, 3.944, 7.196], [4.168, 9.845, 10.412], [0.784, 9.171, 7.564], [3.167, 4.187, 8.686], [0.365, 8.624, 14.34], [1.367, 5.806, 10.068], [6.188, 0.344, 5.667], [8.029, 0.079, 7.512], [1.421, 7.861, 8.25], [1.25, 4.441, 11.017], [2.064, 2.247, 7.438], [4.922, 0.519, 8.019], [5.62, 2.306, 14.152], [10.311, 8.581, 6.427], [8.949, 4.845, 6.178], [3.718, 6.763, 8.885], [1.416, 7.349, 14.418], [7.647, 7.981, 13.194], [8.423, 4.675, 9.032], [4.626, 0.676, 9.61], [1.906, 10.106, 6.881], [2.13, 1.106, 6.304], [7.396, 0.02, 10.383], [5.07, 1.144, 6.519], [5.334, 5.141, 7.537], [4.072, 8.481, 11.266], [5.391, 7.531, 10.999], [5.79, 3.031, 15.606], [7.612, 6.088, 9.446], [7.746, 10.481, 5.906], [3.649, 1.097, 5.721], [9.071, 6.394, 5.673], [5.114, 5.027, 10.22], [4.731, 3.296, 13.202], [9.815, 1.931, 7.406], [0.899, 1.515, 5.306], [7.082, 1.891, 13.651], [9.45, 4.824, 7.735], [9.256, 0.728, 8.345], [8.181, 7.773, 7.833], [7.981, 8.925, 5.467], [4.444, 5.91, 12.646], [0.268, 4.514, 12.301], [8.751, 1.072, 5.189], [1.952, 7.465, 17.902], [7.074, 9.104, 9.621], [1.188, 3.167, 9.937], [1.719, 6.424, 19.164], [7.033, 9.179, 22.382], [5.308, 7.686, 17.172], [8.783, 6.595, 21.283], [5.28, 1.344, 21.28], [3.413, 4.949, 18.582], [5.281, 6.593, 21.284], [5.479, 3.904, 18.593], [7.064, 5.203, 18.706], [8.751, 9.096, 18.447], [8.899, 7.612, 17.102], [2.923, 5.087, 14.301], [1.78, 10.474, 22.751], [9.156, 3.868, 14.569], [0.036, 5.187, 20.804], [0.272, 3.622, 16.852], [0.032, 9.182, 22.383], [1.781, 6.594, 21.287], [0.028, 10.436, 20.798], [3.206, 8.459, 18.168], [1.832, 0.834, 19.058], [3.53, 10.431, 20.796], [0.032, 3.93, 22.384], [7.033, 2.456, 20.992], [1.779, 2.78, 22.808], [3.442, 3.47, 17.225], [10.35, 4.866, 18.539], [5.477, 9.16, 18.715], [8.837, 6.34, 19.168], [8.783, 8.031, 22.81], [2.047, 2.002, 15.393], [5.281, 10.472, 22.753], [7.117, 10.341, 18.553], [0.033, 7.712, 20.992], [0.066, 0.968, 17.101], [6.878, 1.17, 17.109], [8.78, 10.473, 22.757], [3.745, 10.256, 18.786], [8.783, 1.344, 21.282], [3.532, 9.18, 22.381], [10.417, 10.315, 18.663], [1.781, 8.034, 22.811], [6.87, 8.93, 16.581], [5.12, 6.387, 18.915], [7.034, 10.43, 20.797], [3.531, 7.706, 20.995], [8.521, 3.914, 18.208], [10.275, 6.127, 16.977], [7.137, 6.496, 17.187], [5.178, 2.365, 17.369], [0.031, 2.464, 20.99], [2.988, 0.285, 15.112], [0.69, 8.493, 17.808], [7.032, 7.706, 20.993], [8.778, 5.222, 22.754], [3.547, 7.193, 14.347], [8.794, 1.005, 19.192], [2.79, 6.334, 16.994], [5.282, 2.78, 22.807], [3.528, 5.179, 20.801], [1.702, 2.307, 17.343], [5.263, 1.159, 19.16], [7.029, 5.18, 20.799], [3.531, 2.457, 20.993], [5.28, 5.221, 22.756], [3.53, 3.928, 22.384], [8.783, 2.781, 22.81], [1.779, 1.346, 21.279], [1.667, 3.855, 18.919], [5.282, 8.031, 22.807], [7.032, 3.928, 22.382], [1.781, 5.223, 22.763], [1.3, 9.922, 14.55], [8.389, 3.675, 12.349], [8.75, 2.434, 16.213], [6.322, 9.352, 14.305], [5.209, 6.877, 15.319], [0.593, 4.986, 14.807], [10.16, 8.74, 12.866], [3.647, 0.835, 17.065], [4.732, 0.897, 14.273], [9.644, 8.397, 15.417]]}, "structure_after_r2SCAN": {"cell_angstrom": [10.5, 10.5, 28.0], "elements": "Si O Si Si Si O O O O Si O O Si O O O O O Si O O Si O O Si Si O Si O Si O O O O Si O O Si O Si O O O Si Si O Si Si Si O Si O O O Si O O O O O O O O Si O O O O O Si O O O Hf Hf Hf Hf Hf Hf O Hf O Hf O O O O O Hf Hf O O O O Hf O O O Hf O O O O O Hf O O O O Hf Hf Hf Hf O O O O O O O O Hf O Hf O O O Hf O O O O Hf O O O O Hf O Hf O O Hf O O La La La O La O O O O", "tags": "1111011000111011111000110010011000100100011110010011110001100100001101111212212111112121222112222111121212112122121122111121122111221122222212221111111111", "positions_angstrom": [[8.603, 8.599, 12.124], [7.846, 10.079, 11.836], [5.611, 6.004, 11.417], [2.19, 7.057, 9.458], [8.864, 7.868, 6.348], [2.656, 4.195, 11.63], [2.579, 7.884, 10.816], [5.533, 2.681, 6.685], [7.373, 4.471, 6.045], [2.384, 2.802, 8.901], [3.814, 9.048, 15.489], [9.183, 4.166, 10.248], [3.6, 4.532, 12.863], [10.433, 10.126, 8.576], [6.027, 0.991, 10.357], [8.577, 0.969, 9.793], [8.862, 7.87, 10.683], [3.414, 1.778, 9.697], [7.862, 7.701, 9.398], [9.747, 3.645, 5.397], [7.304, 3.575, 8.49], [9.928, 2.061, 5.777], [6.914, 5.436, 12.081], [4.018, 8.684, 12.846], [4.35, 5.27, 8.805], [6.373, 3.944, 7.196], [4.124, 9.841, 10.35], [0.784, 9.171, 7.564], [3.167, 4.187, 8.686], [0.256, 8.684, 14.231], [1.301, 5.81, 10.0], [6.188, 0.344, 5.667], [8.029, 0.079, 7.512], [1.421, 7.861, 8.25], [1.167, 4.441, 10.932], [2.064, 2.247, 7.438], [4.922, 0.519, 8.019], [5.525, 2.379, 14.012], [10.311, 8.581, 6.427], [8.949, 4.845, 6.178], [3.718, 6.763, 8.885], [1.291, 7.404, 14.312], [7.576, 7.993, 13.186], [8.406, 4.703, 9.005], [4.598, 0.686, 9.592], [1.906, 10.106, 6.881], [2.13, 1.106, 6.304], [7.344, 0.029, 10.341], [5.07, 1.144, 6.519], [5.334, 5.141, 7.537], [4.038, 8.487, 11.208], [5.382, 7.567, 10.956], [5.632, 3.173, 15.431], [7.544, 6.087, 9.396], [7.746, 10.481, 5.906], [3.649, 1.097, 5.721], [9.071, 6.394, 5.673], [5.115, 5.027, 10.214], [4.706, 3.366, 13.006], [9.815, 1.931, 7.406], [0.899, 1.515, 5.306], [7.004, 1.899, 13.614], [9.45, 4.824, 7.735], [9.256, 0.728, 8.345], [8.181, 7.773, 7.833], [7.981, 8.925, 5.467], [4.371, 5.968, 12.555], [0.23, 4.513, 12.252], [8.751, 1.072, 5.189], [1.75, 7.562, 17.679], [7.017, 9.126, 9.567], [1.14, 3.151, 9.881], [1.52, 6.515, 18.932], [6.824, 9.279, 22.15], [5.141, 7.82, 16.994], [8.574, 6.695, 21.051], [5.071, 1.444, 21.048], [3.22, 5.053, 18.355], [5.071, 6.693, 21.052], [5.278, 4.024, 18.368], [6.868, 5.31, 18.48], [8.567, 9.197, 18.28], [8.737, 7.711, 16.94], [2.844, 5.121, 14.174], [1.57, 10.574, 22.519], [9.01, 3.955, 14.422], [-0.174, 5.287, 20.571], [0.087, 3.705, 16.672], [-0.177, 9.282, 22.15], [1.571, 6.694, 21.055], [-0.181, 10.536, 20.566], [2.99, 8.551, 17.993], [1.626, 0.942, 18.84], [3.32, 10.531, 20.564], [-0.177, 4.03, 22.152], [6.823, 2.556, 20.76], [1.57, 2.88, 22.576], [3.237, 3.582, 17.003], [10.165, 4.958, 18.324], [5.271, 9.283, 18.528], [8.649, 6.45, 18.946], [8.574, 8.131, 22.578], [1.9, 2.082, 15.183], [5.071, 10.572, 22.521], [6.922, 10.432, 18.319], [-0.177, 7.812, 20.76], [-0.124, 1.052, 16.864], [6.65, 1.264, 16.889], [8.57, 10.573, 22.525], [3.539, 10.354, 18.566], [8.573, 1.444, 21.05], [3.323, 9.28, 22.149], [10.217, 10.424, 18.44], [1.572, 8.134, 22.579], [6.728, 9.059, 16.441], [4.928, 6.5, 18.716], [6.824, 10.53, 20.565], [3.321, 7.806, 20.763], [8.32, 4.029, 17.996], [10.111, 6.22, 16.777], [6.962, 6.618, 16.994], [4.967, 2.478, 17.163], [-0.178, 2.564, 20.757], [2.867, 0.372, 14.929], [0.484, 8.586, 17.622], [6.823, 7.806, 20.761], [8.569, 5.322, 22.522], [3.427, 7.228, 14.239], [8.59, 1.122, 18.948], [2.593, 6.446, 16.755], [5.072, 2.88, 22.574], [3.318, 5.279, 20.569], [1.513, 2.391, 17.125], [5.043, 1.279, 18.942], [6.82, 5.28, 20.566], [3.321, 2.557, 20.761], [5.07, 5.321, 22.524], [3.321, 4.028, 22.152], [8.574, 2.881, 22.578], [1.569, 1.446, 21.047], [1.492, 3.95, 18.72], [5.072, 8.131, 22.575], [6.822, 4.028, 22.15], [1.572, 5.323, 22.531], [1.203, 9.97, 14.414], [8.309, 3.677, 12.251], [8.537, 2.518, 16.033], [6.214, 9.455, 14.137], [5.088, 6.956, 15.178], [0.486, 5.035, 14.64], [10.077, 8.791, 12.754], [3.451, 0.947, 16.867], [4.605, 1.002, 14.107], [9.516, 8.534, 15.289]]}, "run_times": ["melt and quench of 2 cells with the learned potential PET-MAD, 64 runs (154 atoms): 1,943 to 4,357 s each on 4 vCPUs (AMD EPYC, Intel Xeon).", "r²SCAN relaxation, 128 runs (154 atoms): 103 to 865 s each on 16 vCPUs (AMD EPYC, Intel Xeon).", "HSE06 single point, 4 runs (154 atoms): 361 to 417 s each on 16 vCPUs (AMD EPYC)."]}